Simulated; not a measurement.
{"material": "amorphous SiO₂/largely crystalline HfO₂ with an oxide layer of 75% Ba and 25% Eu", "family": "dipole layers between amorphous silica and largely crystalline hafnia", "design": {"dopant": "Eu", "codopant": "Ba", "share": 75}, "added_cations_1e14_per_cm2": {"Ba": 5.44, "Eu": 1.81}, "method": "Learned potentials made this structure. NEP89 quenched the two films, and PET-MAD relaxed them, and then, with every mass set to 25 u, melted the middle of the stack at 5000 K, held it at 3200 K for 4.5 ps, cooled it to 1400 K in 9 ps and then to 100 K, and relaxed it. r²SCAN in VASP at 420 eV (PAW, Γ point, dipole correction) then relaxed it for up to 12 steps, towards 0.12 eV/Å. Atoms tagged 0 stayed where the potentials put them, and those tagged 2 moved as one body. A threshold shift is the vacuum step of a blank, which is the same stack with a layer of HfO₂, less this stack's. The learned potential is poor for open 4f shells, so it melted Y in place of Eu, and only the DFT relaxation tells the two apart. There Eu is trivalent, with its 4f electrons held in the core, so their levels are left out of the gap. Our DFT code has no PAW file of Eu, Gd or Yb with 4f in the core, so VASP calculated these cells. The undoped ones are our DFT code's.", "check_against_measurements": "This method missed its check: for six elements, differences between mean shifts were 0.32 V off, where 0.25 was allowed and predicting no change gives 0.44. That supports a large change's direction, and not its size. The other quantities are unchecked. No measured shift was compared for Ba. No measured shift was compared for Eu.", "limits": "There is no silicon channel, gate metal or fixed charge, and the layer was put at the interface by hand. The potentials have no explicit long-range electrostatics. PET-MAD's energies favour large dipoles more than r²SCAN's do, so it probably exaggerates differences between layers. The slab's free faces can set its gap. The melt's height is fixed by an assumed volume for each oxide, which the added thickness mostly repeats.", "note": "This is one small glass. Its step scatters from glass to glass by 0.6 to 1.2 V, depending on the layer, so only the mean of many is a prediction. A state's shares are of its weight inside VASP's PAW spheres, and another division would give other shares.", "zero_of_the_shifts": "The blank only adds HfO₂ to HfO₂, which should shift nothing, yet its vacuum step lies 0.26 ± 0.05 V from that of the stack with no layer, for an unknown cause. So the zero of these shifts is unsure by about that much, and those from the blank were mostly more negative than the measured ones.", "threshold_shift_of_all_cells_V": {"mean": -1.198, "standard_error": 0.086, "cells": 127, "mean_from_the_stack_with_no_layer": -0.934}, "r2SCAN": {"vacuum_step_hafnia_less_silica_eV": -1.042, "slab_gap_eV": 3.788, "highest_filled_state_shares": {"O": 0.92, "Si": 0.0, "Hf": 0.06, "Eu": 0.02, "Ba": 0.0}, "lowest_empty_state_shares": {"O": 0.16, "Si": 0.0, "Hf": 0.84, "Eu": 0.0, "Ba": 0.0}, "threshold_shift_V": -0.576, "largest_force_left_eV_per_angstrom": 0.08, "dopants": {"Ba": {"effective_coordination_number": 6.4, "oxygen_bond_angstrom": 2.771, "share_of_its_oxygens_on_Si": 0.43, "share_of_its_oxygens_on_Hf": 0.68}, "Eu": {"effective_coordination_number": 5.27, "oxygen_bond_angstrom": 2.329, "share_of_its_oxygens_on_Si": 0.45, "share_of_its_oxygens_on_Hf": 0.55}}, "Si_O_Si_bridges": 42, "oxygens_on_one_Si": 12, "O_O_bonds": 0}, "structure_from_the_learned_potentials": {"cell_angstrom": [10.5, 10.5, 30.0], "elements": "O O O O O O Si Si O Si Si O Si Si O O O Si O O O O O Si O Si O O O O O O Si O O Si Si Si O Si O O O O Si O O O Si O O Si Si Si O Si O O O Si O Si O O O Si O O O Si O O O Hf O Hf O O Hf O O O O O Hf Hf O O O O O O Hf O Hf O O O O Hf O O O O O O Hf Hf Hf Hf O O Hf O O O Hf Hf O O O Hf O O O Hf Hf Hf O Hf O O O Hf Hf O O Hf O O O O O Hf Eu Eu O O Ba Ba O Ba O O O O O O Ba Ba Ba", "tags": "01001011010111000000111110000110010111011001010100001110001000111111111121122112221212221211211211112221111212112222212221212222212112111211211111111111111111111", "positions_angstrom": [[6.141, 8.973, 7.533], [9.592, 5.654, 11.242], [9.391, 1.949, 9.293], [10.166, 5.298, 6.487], [0.781, 7.708, 10.114], [6.963, 2.756, 8.645], [8.295, 3.206, 9.445], [7.778, 10.205, 14.829], [1.742, 6.793, 5.715], [4.82, 8.852, 10.68], [8.683, 5.002, 7.093], [8.82, 0.135, 11.306], [6.341, 2.451, 11.65], [1.146, 7.968, 13.977], [5.403, 3.307, 6.688], [3.148, 7.397, 7.892], [1.824, 9.548, 8.216], [3.17, 6.574, 6.487], [3.683, 3.306, 8.665], [4.172, 9.455, 9.282], [6.582, 0.924, 12.053], [5.04, 2.311, 10.689], [8.859, 7.862, 11.43], [3.872, 3.409, 10.33], [4.705, 7.255, 10.432], [0.199, 6.823, 6.237], [8.494, 9.266, 6.809], [4.538, 7.1, 5.759], [6.724, 8.22, 5.238], [2.594, 3.188, 11.228], [7.657, 3.2, 10.976], [7.877, 6.436, 6.872], [0.592, 8.653, 8.803], [0.071, 7.649, 15.177], [10.077, 9.801, 9.286], [9.036, 0.407, 9.733], [10.34, 7.126, 11.307], [7.402, 10.047, 11.874], [7.638, 0.006, 9.047], [8.088, 6.358, 11.572], [7.605, 9.462, 13.377], [3.407, 5.007, 6.739], [8.854, 4.558, 8.666], [6.428, 9.1, 10.984], [5.357, 8.448, 6.176], [7.39, 6.099, 12.956], [4.016, 9.436, 6.518], [0.499, 1.586, 13.873], [8.147, 7.855, 6.027], [7.968, 3.675, 6.408], [6.979, 1.038, 6.7], [7.304, 10.127, 7.521], [0.422, 0.205, 14.736], [5.459, 5.898, 10.084], [4.124, 1.226, 14.091], [4.506, 4.257, 7.654], [0.11, 7.644, 7.639], [5.345, 5.358, 8.568], [3.99, 9.342, 11.936], [3.329, 9.028, 7.966], [9.567, 7.525, 5.259], [6.842, 2.643, 7.036], [4.602, 4.79, 10.914], [7.196, 9.238, 15.956], [0.799, 7.17, 12.6], [5.519, 2.013, 14.377], [0.206, 5.06, 14.49], [0.875, 9.556, 13.64], [7.038, 6.048, 10.371], [10.146, 6.111, 15.63], [6.489, 5.17, 17.196], [6.803, 1.022, 14.751], [10.309, 3.594, 24.76], [3.684, 4.212, 19.537], [10.152, 7.267, 20.136], [10.307, 10.284, 23.235], [5.058, 9.166, 22.948], [7.123, 4.933, 21.071], [4.72, 6.009, 17.028], [5.057, 6.444, 22.749], [5.058, 3.914, 22.939], [6.806, 3.595, 24.758], [2.152, 2.026, 18.506], [8.557, 9.169, 22.942], [5.123, 1.475, 20.504], [6.807, 5.033, 23.229], [10.31, 6.4, 24.7], [10.305, 1.151, 24.712], [4.868, 0.144, 16.655], [1.556, 9.164, 22.943], [10.207, 4.877, 21.229], [7.14, 9.832, 21.175], [1.557, 7.692, 24.332], [3.105, 0.126, 20.993], [7.031, 5.64, 19.151], [8.558, 3.919, 22.946], [5.035, 5.712, 19.252], [2.238, 7.356, 19.36], [8.492, 4.276, 18.934], [6.113, 9.615, 17.694], [5.065, 1.193, 22.751], [8.557, 6.446, 22.746], [3.304, 8.84, 24.762], [5.26, 10.423, 19.355], [0.517, 5.818, 17.002], [1.552, 4.412, 19.463], [1.228, 3.95, 17.498], [1.557, 2.445, 24.337], [8.746, 3.598, 20.732], [5.057, 7.693, 24.335], [3.219, 5.396, 21.158], [7.19, 2.096, 20.587], [10.31, 5.031, 23.229], [3.308, 6.398, 24.704], [1.562, 6.441, 22.746], [10.306, 8.841, 24.759], [3.307, 10.278, 23.234], [8.665, 8.04, 21.061], [6.807, 6.401, 24.703], [6.808, 8.842, 24.761], [8.558, 1.199, 22.751], [1.814, 1.591, 20.475], [1.559, 3.912, 22.942], [7.387, 7.538, 19.616], [3.309, 3.592, 24.759], [3.308, 5.03, 23.229], [8.557, 7.696, 24.331], [5.059, 2.447, 24.333], [3.31, 1.15, 24.704], [8.472, 0.55, 20.254], [1.554, 1.192, 22.754], [8.591, 6.073, 15.847], [10.08, 1.981, 20.372], [6.808, 10.284, 23.236], [10.222, 3.154, 14.922], [9.889, 9.767, 20.976], [4.93, 6.038, 15.075], [8.558, 2.446, 24.338], [7.952, 0.054, 18.429], [1.918, 3.274, 15.703], [6.812, 1.152, 24.711], [8.314, 3.322, 14.792], [5.068, 7.904, 17.573], [1.339, 6.109, 20.554], [6.998, 5.066, 14.791], [3.249, 1.572, 16.361], [3.365, 2.685, 20.946], [5.933, 3.082, 13.121], [2.386, 0.793, 11.956], [2.934, 4.923, 13.652], [5.247, 2.99, 15.627], [4.461, 8.024, 20.434], [10.087, 2.975, 16.877], [2.588, 7.529, 14.442], [9.331, 0.086, 15.161], [1.448, 0.144, 15.974], [3.278, 4.678, 17.541], [5.106, 2.839, 19.074], [7.397, 2.53, 17.224], [0.618, 8.474, 17.879], [4.758, 8.833, 14.409]]}, "structure_after_r2SCAN": {"cell_angstrom": [10.5, 10.5, 30.0], "elements": "O O O O O O Si Si O Si Si O Si Si O O O Si O O O O O Si O Si O O O O O O Si O O Si Si Si O Si O O O O Si O O O Si O O Si Si Si O Si O O O Si O Si O O O Si O O O Si O O O Hf O Hf O O Hf O O O O O Hf Hf O O O O O O Hf O Hf O O O O Hf O O O O O O Hf Hf Hf Hf O O Hf O O O Hf Hf O O O Hf O O O Hf Hf Hf O Hf O O O Hf Hf O O Hf O O O O O Hf Eu Eu O O Ba Ba O Ba O O O O O O Ba Ba Ba", "tags": "01001011010111000000111110000110010111011001010100001110001000111111111121122112221212221211211211112221111212112222212221212222212112111211211111111111111111111", "positions_angstrom": [[6.141, 8.973, 7.533], [9.608, 5.65, 11.21], [9.391, 1.949, 9.293], [10.166, 5.298, 6.487], [0.794, 7.701, 10.103], [6.963, 2.756, 8.645], [8.299, 3.205, 9.447], [7.828, 10.169, 14.851], [1.742, 6.793, 5.715], [4.827, 8.842, 10.682], [8.683, 5.002, 7.093], [8.822, 0.127, 11.311], [6.349, 2.429, 11.654], [1.205, 7.95, 13.962], [5.403, 3.307, 6.688], [3.148, 7.397, 7.892], [1.824, 9.548, 8.216], [3.17, 6.574, 6.487], [3.683, 3.306, 8.665], [4.172, 9.455, 9.282], [6.583, 0.896, 12.044], [5.038, 2.306, 10.702], [8.876, 7.86, 11.416], [3.872, 3.406, 10.33], [4.713, 7.25, 10.409], [0.199, 6.823, 6.237], [8.494, 9.266, 6.809], [4.538, 7.1, 5.759], [6.724, 8.22, 5.238], [2.584, 3.193, 11.217], [7.656, 3.189, 10.975], [7.877, 6.436, 6.872], [0.592, 8.653, 8.803], [0.149, 7.643, 15.176], [10.077, 9.801, 9.286], [9.039, 0.404, 9.739], [10.358, 7.121, 11.298], [7.411, 10.02, 11.886], [7.638, 0.006, 9.047], [8.105, 6.354, 11.538], [7.618, 9.44, 13.392], [3.407, 5.007, 6.739], [8.854, 4.558, 8.666], [6.438, 9.078, 10.985], [5.357, 8.448, 6.176], [7.4, 6.085, 12.914], [4.016, 9.436, 6.518], [0.548, 1.561, 13.912], [8.147, 7.855, 6.027], [7.968, 3.675, 6.408], [6.979, 1.038, 6.7], [7.304, 10.127, 7.521], [0.487, 0.177, 14.77], [5.471, 5.892, 10.083], [4.19, 1.2, 14.125], [4.506, 4.257, 7.654], [0.11, 7.644, 7.639], [5.345, 5.358, 8.568], [4.007, 9.312, 11.953], [3.329, 9.028, 7.966], [9.567, 7.525, 5.259], [6.842, 2.643, 7.036], [4.621, 4.778, 10.911], [7.237, 9.222, 15.995], [0.804, 7.173, 12.592], [5.587, 1.983, 14.402], [0.204, 5.055, 14.472], [0.978, 9.549, 13.666], [7.054, 6.044, 10.34], [10.176, 6.116, 15.614], [6.5, 5.185, 17.236], [6.876, 1.002, 14.763], [10.262, 3.612, 24.759], [3.654, 4.22, 19.557], [10.074, 7.245, 20.186], [10.26, 10.302, 23.233], [5.01, 9.184, 22.946], [7.076, 4.946, 21.084], [4.728, 5.991, 17.057], [5.01, 6.462, 22.747], [5.011, 3.933, 22.937], [6.758, 3.613, 24.756], [2.106, 2.039, 18.565], [8.51, 9.188, 22.94], [5.076, 1.466, 20.499], [6.76, 5.051, 23.227], [10.263, 6.418, 24.698], [10.258, 1.169, 24.71], [4.971, 0.14, 16.677], [1.509, 9.183, 22.942], [10.182, 4.868, 21.238], [7.101, 9.857, 21.198], [1.509, 7.71, 24.33], [3.084, 0.162, 20.996], [7.004, 5.658, 19.179], [8.511, 3.938, 22.944], [5.008, 5.706, 19.264], [2.146, 7.405, 19.388], [8.471, 4.303, 18.973], [6.158, 9.585, 17.735], [5.018, 1.212, 22.749], [8.51, 6.465, 22.744], [3.257, 8.858, 24.761], [5.254, 10.417, 19.356], [0.532, 5.807, 16.992], [1.538, 4.456, 19.453], [1.228, 3.963, 17.508], [1.51, 2.464, 24.335], [8.703, 3.615, 20.759], [5.01, 7.712, 24.333], [3.167, 5.414, 21.163], [7.15, 2.106, 20.569], [10.262, 5.049, 23.227], [3.261, 6.416, 24.702], [1.515, 6.46, 22.744], [10.258, 8.86, 24.757], [3.26, 10.297, 23.232], [8.613, 8.059, 21.084], [6.759, 6.419, 24.701], [6.76, 8.861, 24.759], [8.511, 1.217, 22.749], [1.78, 1.622, 20.527], [1.512, 3.93, 22.94], [7.348, 7.56, 19.631], [3.261, 3.61, 24.758], [3.261, 5.048, 23.228], [8.509, 7.715, 24.329], [5.012, 2.465, 24.331], [3.263, 1.168, 24.702], [8.443, 0.57, 20.299], [1.506, 1.21, 22.752], [8.618, 6.136, 15.834], [10.031, 1.999, 20.416], [6.76, 10.303, 23.234], [10.276, 3.143, 14.931], [9.854, 9.777, 21.009], [4.916, 6.033, 15.118], [8.511, 2.464, 24.336], [7.978, 0.017, 18.479], [1.914, 3.301, 15.705], [6.765, 1.17, 24.71], [8.372, 3.272, 14.806], [5.091, 7.892, 17.572], [1.292, 6.119, 20.564], [7.015, 5.045, 14.793], [3.325, 1.619, 16.482], [3.334, 2.711, 20.962], [5.965, 3.051, 13.133], [2.481, 0.809, 12.052], [2.975, 4.917, 13.659], [5.333, 2.98, 15.644], [4.395, 8.04, 20.433], [10.11, 2.982, 16.883], [2.649, 7.471, 14.382], [9.394, 0.009, 15.168], [1.495, 0.13, 16.024], [3.291, 4.634, 17.552], [5.036, 2.805, 19.056], [7.455, 2.522, 17.267], [0.482, 8.516, 17.908], [4.787, 8.817, 14.464]]}, "run_times": ["melt and quench of 2 cells with the learned potential PET-MAD, 64 runs (161 atoms): 1,944 to 5,264 s each on 4 vCPUs (AMD EPYC, Intel Xeon).", "r²SCAN relaxation in VASP, 128 runs (161 atoms): 1,142 to 6,429 s each on 16 vCPUs (AMD EPYC, Intel Xeon).", "HSE06 single point in VASP, 4 runs (161 atoms): 1,401 to 2,580 s each on 16 vCPUs (AMD EPYC)."]}